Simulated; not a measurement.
{"formula": "LiUBr4", "space_group": "C2/m", "property": "effective masses", "method": {"name": "r²SCAN+rVV10 without spin–orbit coupling or phonons, as the bare bands' conductivity masses, averaged over each edge's carriers at 300 K", "program": "The DFT code and BoltzTraP2 26.3.1", "known_error": "We have no test on magnets or on bands as narrow as its holes', whose masses depend strongly on the functional, and whose real carriers often hop as small polarons."}, "notes": ["The layers lie in the bc plane.", "A carrier's mass is the harmonic mean over directions.", "The distance to the next band is the least at one k-point, among the states within 0.1 eV of the edge.", "The masses are averaged over magnetic domains.", "The moments are held in their order, which a real crystal may have lost at 300 K. Another order, even of nearly the same energy, can halve or double a heavy mass.", "Values are capped at 50 mₑ. A heavier mass is only rough, and the interpolation's noise can make it far too light.", "In reality an actinide's 5f bands are much changed by spin–orbit coupling and by correlation, which are left out, so the figures for any edge that is made of them are only a rough guide.", "The remaining notes are on the crystal's structure and ground state.", "A partly filled 5f shell has several states in r²SCAN, and a calculation can end in one that is up to 0.1 eV per atom above the lowest, with another gap and another ranking of the magnetic orders.", "The ground state's moments on uranium are the spins alone, without the orbital moments that spin–orbit coupling brings. The real moments on uranium, and their order, may be quite different, or they may vanish.", "r²SCAN puts the filled 5f levels of uranium too high and the empty ones too low, so the real gap may be much wider than r²SCAN's, as it was by 1.5 to 2 eV in our tests of three dioxides.", "With spin–orbit coupling a gap in r²SCAN+rVV10 is usually too narrow, so it needn't be nearer the real one than the gap without.", "r²SCAN+rVV10 can choose the wrong magnetic order, or give one to a crystal that really has none."], "caution": "Some of these results are doubtful; see the notes after them.", "values": {"electron_mass_mₑ": 1.3, "electron_masses_by_direction_mₑ": {"along b": 0.78, "at 6° from a": 1.1, "at 6° from the normal to the ab plane": 14}, "electron_mass_within_layers_mₑ": 1.4, "electron_density_of_states_mass_mₑ": 1.8, "effective_density_of_conduction_states_at_300_K_per_cm3": 6.3e+19, "distance_to_the_next_conduction_band_of_its_spin_eV": 0.45, "hole_mass_mₑ": "over 50", "hole_masses_by_direction_mₑ": {"at 3° from c": "over 50", "along b": "over 50", "at 3° from the normal to the bc plane": "over 50"}, "hole_mass_within_layers_mₑ": "over 50", "hole_density_of_states_mass_mₑ": 22, "effective_density_of_valence_states_at_300_K_per_cm3": 2.5e+21, "distance_to_the_next_valence_band_of_its_spin_eV": 0.03}, "structure": {"cell": {"a": 12.788, "b": 4.221, "c": 7.007, "beta": 100.53}, "sites": [["Li", "2a", 0, 0, 0], ["U", "2d", 0, 0.5, 0.5], ["Br", "4i", 0.1298, 0, 0.3677], ["Br", "4i", 0.3805, 0, 0.1141]], "relaxed_in": "r²SCAN+rVV10", "starting_structure": "a calculated one from the Alexandria database"}, "ground_state": {"method": "r²SCAN+rVV10", "program": "dft", "energy_above_hull_meV_per_atom": 86, "magnetic_order": "antiferromagnetic"}, "notes_on_the_results": {"notes": ["Holes: 52 mₑ at 3° from c, 91 along b and 170 at 3° from the normal to the bc plane, with a harmonic mean of 84. Within the layers the mass runs from 52 mₑ along c to 91 along b, with a harmonic mean of 67. Their density-of-states mass, with all bands and valleys, is 21.5 mₑ. At the edge's own wavevector, the next band of its spin lies 0.09 eV lower. Among the states within 0.1 eV of the edge, that vertical distance falls to about 0.03 eV.", "The gap of these bands, 1.07 eV, is well under HSE06's, 2.21, so their edges may be other states than the real ones, or have other shapes.", "The magnetic cell is twice as large as the crystal's primitive cell. That folds the bands, so the next band can be the same one, brought from another wavevector."]}, "run_times": {"this_property": ["r²SCAN+rVV10 single point with band energies, 5 runs (12 atoms, 120 k-points, spin-polarised): from 38 s (bands at 74 k-points) to 86 s (bands at 293 k-points) on 16 vCPUs (Intel Xeon), summing to 5.6 min.", "BoltzTraP2, band interpolation and Boltzmann transport (12 atoms, 10 bands, 597 irreducible k-points): 7 s on 4 vCPUs (AMD EPYC).", "Together these used 91 vCPU-minutes."]}}